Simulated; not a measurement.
{"formula": "SrBe(OH)4", "space_group": "I4_1/acd", "property": "spin–orbit splittings at the band edges", "method": {"name": "r²SCAN with spin–orbit coupling", "program": "dft", "known_error": "In our tests on 11 semiconductors with no atom heavier than tellurium, r²SCAN's split-off energies were typically 5% under the measured ones (in Carrier and Wei, arXiv:cond-mat/0403409), while its gaps are usually too narrow, and its spin splittings have had only one test against measurement (Sakano et al., arXiv:1205.3005)."}, "notes": ["The bands, and so the gap, were made self-consistent with spin–orbit coupling, with no atom moved.", "The crystal has an inversion, which with time reversal keeps every level twofold, so no band's spins are split.", "The remaining notes are on the crystal's structure and ground state.", "The gap in r²SCAN is typically 20 to 30% too narrow, by our tests."], "values": {"r²SCAN_gap_without_the_coupling_eV": 5.0, "r²SCAN_gap_with_the_coupling_eV": 5.0, "valence_top_at": "Γ", "conduction_bottom_at": "Γ", "valence_spin_splitting_meV": 0, "valence_spin_splitting_coefficient_α_eV_Å": 0, "conduction_spin_splitting_meV": 0, "conduction_spin_splitting_coefficient_α_eV_Å": 0}, "structure": {"origin_choice": 2, "cell": {"a": 9.492, "c": 17.11}, "sites": [["Sr", "8a", 0, 0.25, 0.375], ["Sr", "8b", 0, 0.25, 0.125], ["Be", "16e", 0.0353, 0, 0.25], ["O", "32g", 0.0636, 0.0031, 0.8285], ["O", "32g", 0.1053, 0.1227, 0.0053], ["H", "32g", 0.1005, 0.0294, 0.984], ["H", "32g", 0.1633, 0.0111, 0.8196]], "relaxed_in": "r²SCAN", "starting_structure": "a measured one from the Crystallography Open Database"}, "ground_state": {"method": "r²SCAN", "program": "dft", "energy_above_hull_meV_per_atom": 0, "magnetic_order": "none"}, "notes_on_the_results": {"notes": ["Without the coupling, neither edge is a threefold level that lies clear of the other bands, so no split-off energy is given."]}, "run_times": {"this_property": ["r²SCAN+SOC single point with band energies (80 atoms, 16 k-points, with a search for the band edges over many further k-points): 39 s on 16 vCPUs (AMD EPYC)."]}}